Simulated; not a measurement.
{"formula": "Cu2ZnSnS4", "space_group": "Pmn2_1", "property": "point defect", "of": {"defect": "Al on Zn's site"}, "method": {"name": "HSE06 supercell at one k-point, with the atoms held where r²SCAN left them after a search in PBEsol, and corrected for its size", "program": "VASP 6.6.1, with our DFT code for the band gap and the permittivities, and pydefect 0.10.1 for the correction", "known_error": "Twenty donors' levels were 0.13 eV from measured ones on average, but the eight deeper than 0.1 eV were 0.3 off and the worst 1.2."}, "notes": ["Charges from +1 to −1 were calculated, in a supercell of 64 atoms whose images lie 11.9 Å apart. There, at one mean-value k-point, away from Γ, VASP relaxed eight defect structures with PBEsol, and then, with r²SCAN, the best at each charge that the defect held. A relaxation stops, often at its first step in the second functional, once it is predicted to gain under 4 meV more in the first or 8 meV in the second, and that gain is counted. One that runs out of steps may have up to 50 meV left. The size correction (after Kumagai and Oba) uses a static permittivity of 9.9 to 11.2 by axis, from our DFT code's perturbation theory with r²SCAN. That functional gives this crystal a direct gap of only 0.39 eV, so the permittivity is a rough one, from a coarse k-mesh that avoids the points of high symmetry.", "VASP then ran HSE06 on three of the defect's structures and on the perfect cell, with the atoms held. Those are the states that were stable in r²SCAN or might become so, and the hybrid hasn't tested any other charge. The valence-band top is the perfect cell's highest level, moved by r²SCAN's step from its k-point to the true top, and the gap of 1.2 eV is HSE06's by our DFT code. These values leave out spin–orbit coupling, which hardly changes the ground state's gap.", "Only the nearest neighbours are listed, so longer bonds may be left out.", "The remaining notes are on the crystal's structure and ground state.", "A real form can lie above another if it is made at high pressure or temperature. DFT can also misrank two forms, as r²SCAN puts rutile above anatase, and hcp Co above bcc.", "r²SCAN puts Cu's and Ag's filled d levels too high, so such a compound's gap is typically 0.6 to 1.1 eV too narrow, and can close."], "caution": "Some of these results are doubtful; see the notes after them.", "structure": {"cell": {"a": 7.607, "b": 6.615, "c": 6.304}, "sites": [["Cu", "4b", 0.2508, 0.1683, 0], ["Zn", "2a", 0, 0.3341, 0.4953], ["Sn", "2a", 0, 0.664, 0.9957], ["S", "2a", 0, 0.3177, 0.867], ["S", "2a", 0, 0.671, 0.383], ["S", "4b", 0.2432, 0.1554, 0.3628]], "relaxed_in": "r²SCAN", "starting_structure": "a calculated one from the Materials Project"}, "values": {"host_band_gap_eV": 1.22, "stable_charges": [1, 0], "further_charges_may_be_stable": true, "transition_levels": [{"charges": "+1/0", "above_valence_band_eV": null, "below_conduction_band_eV": null}]}, "ground_state": {"method": "r²SCAN", "program": "our DFT code", "energy_above_hull_meV_per_atom": 10, "magnetic_order": "none"}, "notes_on_the_results": {"notes": ["As the Fermi level rises through the gap, the defect's charge goes from +1 to 0. (+1/0) isn't settled: at a charge of 0, not every starting structure settled in the search for a distortion that traps its electron. It isn't known whether the defect can turn negative.", "Counting from the valence-band top, the study from r²SCAN's energies, in the same gap, has (+1/0) not settled.", "At a charge of +1, it has 4 S at 2.30 Å, where Zn had 4 S at 2.35 Å.", "These further numbers aren't settled. By HSE06's own states, at +1, 0 and −1, (+1/0) lies 0.20 eV inside the conduction band. The energy of so spread an electron depends on the cell. At its one k-point, the perfect crystal's lowest empty level lies 0.63 eV above the conduction-band bottom, and the electron gains up to 0.10 eV by exchange with itself.", "The remaining notes are on the crystal's structure and ground state.", "Another structure of this formula, a measured one (COD 4328658) in space group I-4, lies 8 meV per atom below the crystal."]}, "run_times": {"this_property": ["Our DFT code, r²SCAN single point (16 atoms, 36 k-points): 27 s on 4 vCPUs (Intel Xeon).", "Our DFT code, HSE06 single point (16 atoms, 54 k-points): 2.9 min on 16 vCPUs (AMD EPYC).", "Our DFT code, r²SCAN single point with band energies (16 atoms, 64 k-points, bands at 4 k-points): 48 s on 4 vCPUs (Intel Xeon).", "Our DFT code, r²SCAN DFPT permittivity and Born charges with their ground state (16 atoms, 36 k-points): 5.3 min on 16 vCPUs (AMD EPYC).", "Our DFT code, r²SCAN DFPT Γ-point phonons with their ground state (16 atoms, 36 k-points): 75 min on 16 vCPUs (AMD EPYC).", "pydefect, finite-size charge corrections, 10 runs: 2 to 3 s each on 4 vCPUs (AMD EPYC), summing to 24 s.", "Its runs, timed or not, include those on the perfect crystal, and the semilocal search for the defect's structures."]}}